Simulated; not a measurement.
{"series": "Ions by the loss of Cl from MCl2(CO), in the gas", "what_changes": "the central atom, M", "about": "These values are gathered from the members' own records, and the series may have further members that aren't given here. A pair of members is compared in the methods that have both. The methods disagree on it if two put it in opposite orders, each by more than any stated margin, and it's otherwise too close to tell if one is within that margin. Signs are counted likewise. A percentage is null where the mean size is within the margin. Agreement between methods doesn't show that they're right.", "quantities": [{"quantity": "the threshold at 0 K of dissociative attachment, with the electron on what is lost, in eV", "methods_and_checks": ["A threshold is the least energy that an electron has to bring for the parts at rest, with no barrier or resonance calculated, and a negative one means that the step gives out energy. Single points in PySCF, in a triple-zeta basis with diffuse functions (quadruple zeta for CCSD(T)), on ωB97X-D3(BJ) structures, with a shared spin–orbit shift and, unless the value is vertical, zero-point energy. A member may never have been made. Each ion has the lowest form that any start reached. Other isomers weren't searched for, and may lie lower. Thresholds of attachment aren't checked against measurements."], "members": [{"member": "e⁻ + MoCl2(CO) → MoCl(CO) + Cl⁻", "note": "The methods disagree on the spin of MoCl2(CO): the triplet is lower in B2GP-PLYP-D3(BJ), by up to 0.05 eV. The relaxed MoCl2(CO) is taken as the quintet in every method.", "ωB97M-V": 0.0, "PBE0-D3(BJ)": 0.01, "r²SCAN-D4": 0.03, "B2GP-PLYP-D3(BJ)": 0.05, "CCSD(T)": -0.04}, {"member": "e⁻ + FeCl2(CO) → FeCl(CO) + Cl⁻", "note": "In the reference determinant of B2GP-PLYP-D3(BJ), FeCl(CO) is a mixture of spins (⟨S²⟩ is 4.22, against 3.75 for a pure quartet), which makes B2GP-PLYP-D3(BJ) less sure.", "ωB97M-V": 0.15, "PBE0-D3(BJ)": 0.0, "r²SCAN-D4": -0.21, "B2GP-PLYP-D3(BJ)": 0.3, "CCSD(T)": 0.12}, {"member": "e⁻ + RuCl2(CO) → RuCl(CO) + Cl⁻", "note": "The doublet of RuCl(CO) lies too close to its quartet to be sure of its spin.", "ωB97M-V": -0.18, "PBE0-D3(BJ)": -0.09, "r²SCAN-D4": 0.08, "B2GP-PLYP-D3(BJ)": -0.17, "CCSD(T)": -0.19}, {"member": "e⁻ + PtCl2(CO) → PtCl(CO) + Cl⁻", "ωB97M-V": -1.19, "PBE0-D3(BJ)": -0.97, "r²SCAN-D4": -0.77, "B2GP-PLYP-D3(BJ)": -0.97, "CCSD(T)": -0.98}, {"member": "e⁻ + ZnCl2(CO) → ZnCl(CO) + Cl⁻", "note": "ZnCl(CO) has its CO only loosely held, 3.0 Å from Zn at the nearest, with no true bond. The methods disagree on the form of ZnCl(CO): another is lower in PBE0-D3(BJ) and r²SCAN-D4, by up to 0.29 eV.", "ωB97M-V": 0.9, "PBE0-D3(BJ)": 0.89, "r²SCAN-D4": 0.89, "B2GP-PLYP-D3(BJ)": 0.9, "CCSD(T)": 1.05}, {"member": "e⁻ + SiCl2(CO) → SiCl(CO) + Cl⁻", "note": "SiCl2(CO) has its CO only loosely held, 2.7 Å from Si at the nearest, with no true bond.", "ωB97M-V": 0.34, "PBE0-D3(BJ)": 0.05, "r²SCAN-D4": -0.13, "B2GP-PLYP-D3(BJ)": 0.27, "CCSD(T)": 0.36}, {"member": "e⁻ + GeCl2(CO) → GeCl(CO) + Cl⁻", "ωB97M-V": 0.27, "PBE0-D3(BJ)": 0.09, "r²SCAN-D4": -0.06, "B2GP-PLYP-D3(BJ)": 0.26, "CCSD(T)": 0.31}, {"member": "e⁻ + SnCl2(CO) → SnCl(CO) + Cl⁻", "ωB97M-V": 0.35, "PBE0-D3(BJ)": 0.24, "r²SCAN-D4": 0.13, "B2GP-PLYP-D3(BJ)": 0.38, "CCSD(T)": 0.4}], "agreement": {"margin": 0.05, "all methods": {"on_each_member's_sign": {"agree": 3, "disagree": 4, "too_close_to_tell": 1}, "on_each_pair's_order": {"agree": 16, "disagree": 7, "too_close_to_tell": 5}}, "PBE0-D3(BJ) against ωB97M-V": {"on_each_member's_sign": {"agree": 5, "disagree": 0, "too_close_to_tell": 3}, "on_each_pair's_order": {"agree": 23, "disagree": 0, "too_close_to_tell": 5}, "mean_difference": -0.0525, "mean_absolute_difference_as_percent_of_the_mean_size": 31.4, "mean_absolute_difference_in_changes_between_members_as_percent_of_their_mean_size": 29.9}, "r²SCAN-D4 against ωB97M-V": {"on_each_member's_sign": {"agree": 3, "disagree": 4, "too_close_to_tell": 1}, "on_each_pair's_order": {"agree": 18, "disagree": 7, "too_close_to_tell": 3}, "mean_difference": -0.085, "mean_absolute_difference_as_percent_of_the_mean_size": 62.1, "mean_absolute_difference_in_changes_between_members_as_percent_of_their_mean_size": 57.7}, "B2GP-PLYP-D3(BJ) against ωB97M-V": {"on_each_member's_sign": {"agree": 7, "disagree": 0, "too_close_to_tell": 1}, "on_each_pair's_order": {"agree": 24, "disagree": 0, "too_close_to_tell": 4}, "mean_difference": 0.0475, "mean_absolute_difference_as_percent_of_the_mean_size": 16.0, "mean_absolute_difference_in_changes_between_members_as_percent_of_their_mean_size": 16.3}, "CCSD(T) against ωB97M-V": {"on_each_member's_sign": {"agree": 7, "disagree": 0, "too_close_to_tell": 1}, "on_each_pair's_order": {"agree": 26, "disagree": 0, "too_close_to_tell": 2}, "mean_difference": 0.0487, "mean_absolute_difference_as_percent_of_the_mean_size": 16.3, "mean_absolute_difference_in_changes_between_members_as_percent_of_their_mean_size": 15.5}}}, {"quantity": "the threshold at 0 K of dissociative ionisation, in eV", "methods_and_checks": ["A threshold is the least energy that an electron has to bring for the parts at rest, with no barrier or resonance calculated, and a negative one means that the step gives out energy. Single points in PySCF, in a triple-zeta basis with diffuse functions (quadruple zeta for CCSD(T)), on ωB97X-D3(BJ) structures, with a shared spin–orbit shift and, unless the value is vertical, zero-point energy. A member may never have been made. Each ion has the lowest form that any start reached. Other isomers weren't searched for, and may lie lower. The check that follows covers only the members that are marked as within it. On 16 measured thresholds of dissociative ionisation (of halomethanes, three hydrides and three carbonyls), ωB97M-V is off by a mean of 0.25 eV (2.1%), which passes the limit of 3% that was set beforehand, as do its trends."], "members": [{"member": "e⁻ + MoCl2(CO) → MoCl(CO)⁺ + Cl + 2 e⁻", "note": "The methods disagree on the spin of MoCl2(CO): the triplet is lower in B2GP-PLYP-D3(BJ), by up to 0.05 eV. The relaxed MoCl2(CO) is taken as the quintet in every method.", "ωB97M-V": 11.52, "PBE0-D3(BJ)": 11.61, "r²SCAN-D4": 11.76, "B2GP-PLYP-D3(BJ)": 11.53, "CCSD(T)": 11.53}, {"member": "e⁻ + FeCl2(CO) → FeCl(CO)⁺ + Cl + 2 e⁻", "ωB97M-V": 11.75, "PBE0-D3(BJ)": 11.73, "r²SCAN-D4": 11.94, "B2GP-PLYP-D3(BJ)": 11.66, "CCSD(T)": 11.74}, {"member": "e⁻ + RuCl2(CO) → RuCl(CO)⁺ + Cl + 2 e⁻", "ωB97M-V": 11.85, "PBE0-D3(BJ)": 11.98, "r²SCAN-D4": 12.16, "B2GP-PLYP-D3(BJ)": 11.95, "CCSD(T)": 11.96}, {"member": "e⁻ + PtCl2(CO) → PtCl(CO)⁺ + Cl + 2 e⁻", "ωB97M-V": 12.29, "PBE0-D3(BJ)": 12.43, "r²SCAN-D4": 12.61, "B2GP-PLYP-D3(BJ)": 12.37, "CCSD(T)": 12.31}, {"member": "e⁻ + ZnCl2(CO) → ZnCl(CO)⁺ (rearranged) + Cl + 2 e⁻", "note": "ZnCl(CO)⁺ has 1 new Zn–C contact at a bonding distance (2.04 Å). So this value isn't comparable with an intact ion's.", "ωB97M-V": 11.62, "PBE0-D3(BJ)": 11.56, "r²SCAN-D4": 11.62, "B2GP-PLYP-D3(BJ)": 11.5, "CCSD(T)": 11.58}, {"member": "e⁻ + SiCl2(CO) → SiCl(CO)⁺ + Cl + 2 e⁻", "note": "SiCl2(CO) has its CO only loosely held, 2.7 Å from Si at the nearest, with no true bond.", "ωB97M-V": 11.26, "PBE0-D3(BJ)": 11.35, "r²SCAN-D4": 11.39, "B2GP-PLYP-D3(BJ)": 11.22, "CCSD(T)": 11.29}, {"member": "e⁻ + GeCl2(CO) → GeCl(CO)⁺ + Cl + 2 e⁻", "ωB97M-V": 11.01, "PBE0-D3(BJ)": 11.05, "r²SCAN-D4": 11.13, "B2GP-PLYP-D3(BJ)": 10.98, "CCSD(T)": 11.02}, {"member": "e⁻ + SnCl2(CO) → SnCl(CO)⁺ + Cl + 2 e⁻", "ωB97M-V": 10.79, "PBE0-D3(BJ)": 10.78, "r²SCAN-D4": 10.87, "B2GP-PLYP-D3(BJ)": 10.72, "CCSD(T)": 10.76}], "agreement": {"margin": 0.05, "all methods": {"on_each_member's_sign": {"agree": 8, "disagree": 0}, "on_each_pair's_order": {"agree": 27, "disagree": 1}}, "PBE0-D3(BJ) against ωB97M-V": {"on_each_member's_sign": {"agree": 8, "disagree": 0}, "on_each_pair's_order": {"agree": 27, "disagree": 0, "too_close_to_tell": 1}, "mean_difference": 0.05, "mean_absolute_difference_as_percent_of_the_mean_size": 0.6, "mean_absolute_difference_in_changes_between_members_as_percent_of_their_mean_size": 15.4}, "r²SCAN-D4 against ωB97M-V": {"on_each_member's_sign": {"agree": 8, "disagree": 0}, "on_each_pair's_order": {"agree": 27, "disagree": 1}, "mean_difference": 0.174, "mean_absolute_difference_as_percent_of_the_mean_size": 1.5, "mean_absolute_difference_in_changes_between_members_as_percent_of_their_mean_size": 23.4}, "B2GP-PLYP-D3(BJ) against ωB97M-V": {"on_each_member's_sign": {"agree": 8, "disagree": 0}, "on_each_pair's_order": {"agree": 27, "disagree": 0, "too_close_to_tell": 1}, "mean_difference": -0.02, "mean_absolute_difference_as_percent_of_the_mean_size": 0.6, "mean_absolute_difference_in_changes_between_members_as_percent_of_their_mean_size": 16.2}, "CCSD(T) against ωB97M-V": {"on_each_member's_sign": {"agree": 8, "disagree": 0}, "on_each_pair's_order": {"agree": 27, "disagree": 0, "too_close_to_tell": 1}, "mean_difference": 0.0125, "mean_absolute_difference_as_percent_of_the_mean_size": 0.3, "mean_absolute_difference_in_changes_between_members_as_percent_of_their_mean_size": 8.9}}}, {"quantity": "the threshold at 0 K of dissociative attachment, with the electron on what remains, in eV", "methods_and_checks": ["A threshold is the least energy that an electron has to bring for the parts at rest, with no barrier or resonance calculated, and a negative one means that the step gives out energy. Single points in PySCF, in a triple-zeta basis with diffuse functions (quadruple zeta for CCSD(T)), on ωB97X-D3(BJ) structures, with a shared spin–orbit shift and, unless the value is vertical, zero-point energy. A member may never have been made. Each ion has the lowest form that any start reached. Other isomers weren't searched for, and may lie lower. Thresholds of attachment aren't checked against measurements."], "members": [{"member": "e⁻ + MoCl2(CO) → MoCl(CO)⁻ + Cl", "note": "The methods disagree on the spin of MoCl2(CO): the triplet is lower in B2GP-PLYP-D3(BJ), by up to 0.05 eV. The relaxed MoCl2(CO) is taken as the quintet in every method.", "ωB97M-V": 2.29, "PBE0-D3(BJ)": 2.1, "r²SCAN-D4": 2.12, "B2GP-PLYP-D3(BJ)": 2.24, "CCSD(T)": 2.01}, {"member": "e⁻ + FeCl2(CO) → FeCl(CO)⁻ + Cl", "note": "In ωB97M-V, FeCl(CO)⁻ is a mixture of spins (⟨S²⟩ is 2.46, against 2.00 for a pure triplet), and no energy is corrected for that.", "ωB97M-V": 2.32, "PBE0-D3(BJ)": 2.16, "r²SCAN-D4": 1.9, "B2GP-PLYP-D3(BJ)": 2.31, "CCSD(T)": 1.98}, {"member": "e⁻ + RuCl2(CO) → RuCl(CO)⁻ + Cl", "ωB97M-V": 0.98, "PBE0-D3(BJ)": 0.98, "r²SCAN-D4": 1.07, "B2GP-PLYP-D3(BJ)": 0.64, "CCSD(T)": 0.8}, {"member": "e⁻ + PtCl2(CO) → PtCl(CO)⁻ + Cl", "ωB97M-V": -0.93, "PBE0-D3(BJ)": -0.92, "r²SCAN-D4": -0.88, "B2GP-PLYP-D3(BJ)": -1.28, "CCSD(T)": -1.2}, {"member": "e⁻ + ZnCl2(CO) → ZnCl(CO)⁻ + Cl", "ωB97M-V": 2.3, "PBE0-D3(BJ)": 2.33, "r²SCAN-D4": 2.4, "B2GP-PLYP-D3(BJ)": 2.29, "CCSD(T)": 2.41}, {"member": "e⁻ + SiCl2(CO) → SiCl(CO)⁻ + Cl", "note": "SiCl2(CO) has its CO only loosely held, 2.7 Å from Si at the nearest, with no true bond.", "ωB97M-V": 2.33, "PBE0-D3(BJ)": 1.93, "r²SCAN-D4": 1.79, "B2GP-PLYP-D3(BJ)": 2.14, "CCSD(T)": 2.13}, {"member": "e⁻ + GeCl2(CO) → GeCl(CO)⁻ + Cl", "ωB97M-V": 2.39, "PBE0-D3(BJ)": 2.09, "r²SCAN-D4": 1.95, "B2GP-PLYP-D3(BJ)": 2.22, "CCSD(T)": 2.18}, {"member": "e⁻ + SnCl2(CO) → SnCl(CO)⁻ + Cl", "ωB97M-V": 2.59, "PBE0-D3(BJ)": 2.33, "r²SCAN-D4": 2.22, "B2GP-PLYP-D3(BJ)": 2.46, "CCSD(T)": 2.44}], "agreement": {"margin": 0.05, "all methods": {"on_each_member's_sign": {"agree": 8, "disagree": 0}, "on_each_pair's_order": {"agree": 17, "disagree": 7, "too_close_to_tell": 4}}, "PBE0-D3(BJ) against ωB97M-V": {"on_each_member's_sign": {"agree": 8, "disagree": 0}, "on_each_pair's_order": {"agree": 18, "disagree": 2, "too_close_to_tell": 8}, "mean_difference": -0.159, "mean_absolute_difference_as_percent_of_the_mean_size": 8.4, "mean_absolute_difference_in_changes_between_members_as_percent_of_their_mean_size": 16.9}, "r²SCAN-D4 against ωB97M-V": {"on_each_member's_sign": {"agree": 8, "disagree": 0}, "on_each_pair's_order": {"agree": 18, "disagree": 3, "too_close_to_tell": 7}, "mean_difference": -0.212, "mean_absolute_difference_as_percent_of_the_mean_size": 13.5, "mean_absolute_difference_in_changes_between_members_as_percent_of_their_mean_size": 27.5}, "B2GP-PLYP-D3(BJ) against ωB97M-V": {"on_each_member's_sign": {"agree": 8, "disagree": 0}, "on_each_pair's_order": {"agree": 19, "disagree": 2, "too_close_to_tell": 7}, "mean_difference": -0.156, "mean_absolute_difference_as_percent_of_the_mean_size": 7.7, "mean_absolute_difference_in_changes_between_members_as_percent_of_their_mean_size": 14.1}, "CCSD(T) against ωB97M-V": {"on_each_member's_sign": {"agree": 8, "disagree": 0}, "on_each_pair's_order": {"agree": 19, "disagree": 1, "too_close_to_tell": 8}, "mean_difference": -0.19, "mean_absolute_difference_as_percent_of_the_mean_size": 10.8, "mean_absolute_difference_in_changes_between_members_as_percent_of_their_mean_size": 12.8}}}]}